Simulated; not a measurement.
{"formula": "AgZnPO4", "space_group": "P2_1/c", "property": "point defect", "of": {"defect": "interstitial Zn"}, "method": {"name": "r²SCAN supercell at one k-point, searched from several starting structures in PBEsol, corrected for its size, and set against HSE06's band edges", "program": "VASP 6.6.1, with our DFT code for the band edges and the permittivity, and pydefect 0.10.1 for the correction"}, "notes": ["Charges from +2 to 0 were calculated, in a supercell of 112 atoms whose images lie 12.5 Å apart. There, at one mean-value k-point, away from Γ, VASP relaxed seven defect structures with PBEsol, and then, with r²SCAN, the best at each charge that the defect held. A relaxation stops, often at its first step in the second functional, once it is predicted to gain under 4 meV more in the first or 8 meV in the second, and that gain is counted. One that runs out of steps may have up to 50 meV left. The size correction (after Kumagai and Oba) uses a static permittivity of 5.9 to 7.4 by axis.", "The remaining notes are on the crystal's structure and ground state.", "r²SCAN puts Cu's and Ag's filled d levels too high, so such a compound's gap is typically 0.8 to 1.5 eV too narrow, and can close."], "caution": "Some of these results are doubtful; see the notes after them.", "structure": {"cell": {"a": 5.119, "b": 10.447, "c": 8.871, "beta": 124.08}, "sites": [["Ag", "4e", 0.1705, 0.1058, 0.4843], ["Zn", "4e", 0.3429, 0.6579, 0.5262], ["P", "4e", 0.3853, 0.1059, 0.2066], ["O", "4e", 0.0709, 0.1221, 0.1905], ["O", "4e", 0.3509, 0.671, 0.1155], ["O", "4e", 0.351, 0.1645, 0.0377], ["O", "4e", 0.4771, 0.5371, 0.7237]], "relaxed_in": "r²SCAN", "starting_structure": "a measured one from the Crystallography Open Database"}, "values": {"host_band_gap_eV": 3.59, "stable_charges": [2, 1, 0], "further_charges_may_be_stable": true, "transition_levels": [{"charges": "+2/+1", "above_valence_band_eV": 1.88, "below_conduction_band_eV": 1.71}, {"charges": "+1/0", "above_valence_band_eV": 2.02, "below_conduction_band_eV": 1.58}], "formation_energy_with_fermi_level_at_valence_band_top_eV": {"+2": -0.49, "+1": 1.39, "0": 3.4}, "formation_energy_with_fermi_level_in_mid_gap_eV": 3.1, "growth_for_these_energies": {"favours_the_defect": "most", "chemical_potentials_from_elements_at_0_K_eV": {"Zn": -2.53}, "in_equilibrium_with": ["elemental Ag", "solid Zn₃(PO₄)₂ from the Materials Project"]}, "opposite_growth": {"chemical_potentials_from_elements_at_0_K_eV": {"Zn": -2.8}, "in_equilibrium_with": ["O₂ gas at 1000 K and 1 bar", "solid Ag₃PO₄ (structure by analogy)", "solid Zn₂P₂O₇ from the Materials Project"], "adds_to_formation_energy_eV": 0.26}, "unpaired_electrons": {"+2": 0, "+1": 1, "0": 0}, "capture_of_a_carrier": {"charge_before": 1, "captures": "hole", "zero_phonon_line_eV": 1.88, "relaxation_energy_eV": 1.24, "mean_phonon_energy_meV": 43, "huang_rhys_factor": null, "classical_barrier_to_nonradiative_capture_eV": 0.08, "emission_peak_if_radiative_eV": null, "emission_width_at_300_K_eV": null}}, "ground_state": {"method": "r²SCAN", "program": "our DFT code", "energy_above_hull_meV_per_atom": 0, "magnetic_order": "none"}, "notes_on_the_results": {"notes": ["Aligned by the mean electrostatic potential, HSE06's valence-band top lies 0.90 eV below r²SCAN's, and its conduction-band bottom 0.47 eV above r²SCAN's, whose gap is 2.22 eV with the supercell's settings. Unless it is said below, a deep level stays put while those edges move, so its depth changes by that edge's shift.", "At a charge of +2, it has 5 O at 2.07 to 2.20 Å. At a charge of +1, with one unpaired electron and 60% of the atoms' spin on one Zn and two Ag, it has 3 O at 2.04 to 2.30 Å. At a charge of 0, it has 3 O at 2.23 to 2.62 Å and 2 Ag at 2.55 to 2.72 Å.", "From its element at 0 K, whatever else that would form, it costs 2.53 eV less.", "At a charge of +1 the defect can capture a hole from the valence-band top, which frees 1.88 eV. The atoms then move, by 11.6 amu^½ Å in mass-weighted distance, and give 1.24 eV to phonons, so the emission peaks at 0.64 eV. Of that relaxation, 0.35 eV is the correction for the cell's size, mostly for the ions' polarisation beyond it. The motion and its forces are only those within the cell. By the forces that set off that motion, the phonons' mean energy is 43 meV, and so the Huang–Rhys factor is 29. That makes the band 0.54 eV wide at half its height in the cold, and 0.66 eV at 300 K. The two states' parabolas cross 0.08 eV up, which is the classical barrier to capture without light. Any error in HSE06's gap passes into these energies. Stiff modes rule the phonons' mean energy, and far softer ones the atoms' motion, so that Huang–Rhys factor can't be trusted. By these energies so much of what the capture frees goes to phonons that it would hardly give light, so its peak and width are only for information. The hole is taken from its band's edge, though by this method it first traps itself in this crystal, by 0.69 eV, which would lower the zero-phonon line by as much. In our tests in GaN, this method's emission peaks were 0.15 to 0.9 eV too low.", "No run was made at a negative charge, since the search stops where PBEsol shows no level of the defect's own for more electrons, so such a state isn't ruled out.", "O₂ is taken as no richer than at 1000 K and 1 bar, and all else is at 0 K. With the Fermi level less than 0.25 eV above the valence-band top its energy is below zero, so it would form until it had pushed the Fermi level back.", "The charge +1 is stable by only 0.07 eV, which is within this method's error, so it may not be stable at all. Each charge's spin was chosen at a k-point that splits degenerate levels, and in PBEsol unless another came close there, so a higher one may be the true one. Only its likeliest places were calculated, so a lower one may have been missed. Only the nearest neighbours are listed, so longer bonds may be left out. HSE06 often makes so wide a gap too narrow, by a few tenths of an eV or, in the widest, by over 2 eV, so levels may lie further from one edge or both than is given, and one just inside the true gap may be missed. The edges' error also passes into the formation energies of charged states, and of those with a shallow or localised carrier.", "The remaining notes are on the crystal's structure and ground state.", "An estimate puts this formula's other structure higher. It rests on a stored DFT result in our DFT code's r²SCAN+rVV10, shifted by a fit to the scale of our DFT code's r²SCAN. Only the shift depends on a structure that a learned potential relaxed."], "on_the_method": {"known_error": "This sort of defect wasn't checked systematically, but donors' levels deeper than 0.1 eV were 0.4 eV from measured ones on average, and anion vacancies' 0.6 eV; formation energies were 0.5 eV off for Schottky and Frenkel pairs, nearly all in halides, and a like calculation of neutral oxygen vacancies was 0.8 eV off."}}, "run_times": {"this_property": ["Our DFT code, r²SCAN single point (28 atoms, 36 k-points): 16 s on 4 vCPUs (Intel Xeon Platinum 8488C).", "Our DFT code, HSE06 single point with band energies (28 atoms, 45 k-points, bands at 3 k-points): 7.2 min on 16 vCPUs (Intel Xeon).", "Our DFT code, r²SCAN single point with band energies (28 atoms, 72 k-points, bands at 4 k-points): 6 s on 16 vCPUs (AMD EPYC).", "Our DFT code, r²SCAN DFPT Γ-point phonons, permittivity and Born charges with their ground state (28 atoms, 54 k-points, further k-points of its own for the field's response): 3.5 min on 16 vCPUs (AMD EPYC).", "pydefect, finite-size charge corrections, 9 runs: 2 to 4 s each on 4 vCPUs, summing to 25 s.", "Its runs, timed or not, include those on the perfect crystal, and any on an element, but not those behind its hull of competing phases."]}}